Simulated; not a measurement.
{"formula": "Sn(SeO3)2", "space_group": "P2_1/c", "property": "point defect", "of": {"defect": "interstitial H"}, "method": {"name": "r²SCAN supercell at one k-point, searched from several starting structures in PBEsol, corrected for its size, and set against HSE06's band edges", "program": "VASP 6.6.1, with our DFT code for the band edges and the permittivity, and pydefect 0.10.1 for the correction", "known_error": "This sort of defect wasn't checked systematically, but donors' levels deeper than 0.1 eV were 0.4 eV from measured ones on average, and anion vacancies' 0.6 eV; formation energies were 0.5 eV off for Schottky and Frenkel pairs, nearly all in halides, and a like calculation of neutral oxygen vacancies was 0.8 eV off."}, "notes": ["Charges from +1 to −1 were calculated, in a supercell of 54 atoms whose images lie 9.6 Å apart. There, at one mean-value k-point, away from Γ, VASP relaxed eleven defect structures with PBEsol, and then, with r²SCAN, the best at each charge that the defect held. A relaxation stops, often at its first step in the second functional, once it is predicted to gain under 4 meV more in the first or 8 meV in the second, and that gain is counted. One that runs out of steps may have up to 50 meV left. The size correction (after Kumagai and Oba) uses a static permittivity of 5.3 to 12.5 by axis.", "Only its likeliest places were calculated, so a lower one may have been missed. Only the nearest neighbours are listed, so longer bonds may be left out.", "The remaining notes are on the crystal's structure and ground state.", "The gap in r²SCAN is typically 20 to 30% too narrow, by our tests."], "caution": "Some of these results are doubtful; see the notes after them.", "values": {"stable_charges": null, "transition_levels": null, "formation_energy_with_fermi_level_at_valence_band_top_eV": null, "formation_energy_with_fermi_level_in_mid_gap_eV": null}, "structure": {"cell": {"a": 4.811, "b": 8.594, "c": 7.036, "beta": 111.43}, "sites": [["Sn", "2a", 0, 0, 0], ["Se", "4e", 0.3616, 0.1509, 0.6883], ["O", "4e", 0.0827, 0.0646, 0.7433], ["O", "4e", 0.2782, 0.1567, 0.1984], ["O", "4e", 0.3493, 0.6538, 0.5794]], "relaxed_in": "r²SCAN", "starting_structure": "a calculated one from the Materials Project"}, "ground_state": {"method": "r²SCAN", "program": "our DFT code", "energy_above_hull_meV_per_atom": 0, "magnetic_order": "none"}, "notes_on_the_results": {"notes": ["The band edges are HSE06's, by our DFT code, 5.0 eV apart. Aligned by the mean electrostatic potential, HSE06's valence-band top lies 0.61 eV below r²SCAN's, and its conduction-band bottom 0.33 eV above r²SCAN's, whose gap is 4.01 eV with the supercell's settings. These values leave out spin–orbit coupling, which hardly changes the ground state's gap. Unless it is said below, a deep level stays put while those edges move, so its depth changes by that edge's shift.", "The defect's levels aren't settled, since at a charge of −1 the whole cell rearranged. Started from the same rearrangement, the perfect supercell gains nothing that matters in PBEsol, so the rearrangement is the defect's own, and reaches too far for this cell.", "The study goes on without counting those runs of the defect, so none of the numbers below is settled. As the Fermi level rises through the gap, the defect's charge goes from +1 to 0, then −1. (+1/0) lies 3.01 eV above the valence-band top and 1.94 eV below the conduction-band bottom. (0/−1) lies 4.58 eV above the valence-band top and 0.37 eV below the conduction-band bottom. A missing state could only deepen the donor level.", "At a charge of +1, it has 1 O at 0.99 Å. At a charge of 0, with one unpaired electron and 60% of the atoms' spin on one Se, it has 1 O at 0.99 Å, and one Se atom has moved 0.7 Å away from it. At a charge of −1, it has 1 Se at 1.52 Å, and 2 O atoms have moved 0.7 to 0.8 Å away from it.", "Formation energy, not settled: 0.88 eV with the Fermi level in mid-gap (−1.60 eV at the valence-band top and 1.04 eV at the conduction-band bottom), under the conditions of growth that favour the defect most, with a chemical potential, counted from the element at 0 K, of −0.99 eV for H, in equilibrium with elemental Se, solid SnO₂ from the Materials Project and solid H₂O from the Materials Project. Steam and other gaseous compounds are counted only as solids at 0 K, so in a crystal that hydrogen reduces easily the true energy is higher. Where the energy is below zero, the defect would form until it had moved the Fermi level. From H₂ gas at 1000 K and 1 bar, whatever else that would form, H⁺ costs −1.88 eV with the Fermi level at the valence-band top.", "At a charge of 0 the defect can capture a hole from the valence-band top, which frees 3.01 eV. Its luminescence isn't settled, since its levels aren't, so these numbers are only for information. The atoms then rearrange, by 12.3 amu^½ Å in mass-weighted distance, and give 1.67 eV to phonons, so the emission peaks at 1.34 eV. Of that relaxation, 0.26 eV is the correction for the cell's size, mostly for the ions' polarisation beyond it. The motion and its forces are only those within the cell. An atom moves by 1.5 Å or more, so that distance is too long if a like site lies nearer. By the forces that set off that motion, the phonons' mean energy is 45 meV, and so the Huang–Rhys factor is 37. That makes the band 0.65 eV wide at half its height in the cold, and 0.77 eV at 300 K. The two states' parabolas cross 0.27 eV up, which is the classical barrier to capture without light. Any error in HSE06's gap passes into these energies.", "At a charge of −1 at least one starting structure didn't settle, or rearranged the whole cell, and is left out.", "These further numbers aren't settled. Another state at a charge of −1 isn't counted, since the whole cell rearranged. If it is counted, then by r²SCAN's own states, at +1, 0 and −1, (0/−1) lies 1.27 eV below the conduction-band bottom.", "Another form of this crystal is 3 meV per atom lower, so this one may be unstable to a distortion that this supercell can't hold."]}, "run_times": {"this_property": ["Our DFT code, r²SCAN single point (18 atoms, 40 k-points): 13 s on 4 vCPUs (AMD EPYC).", "Our DFT code, HSE06 single point with band energies (18 atoms, 24 k-points, bands at 2 k-points): 61 s on 16 vCPUs (AMD EPYC).", "Our DFT code, r²SCAN single point with band energies (18 atoms, 72 k-points, bands at 4 k-points): 25 s on 4 vCPUs (AMD EPYC).", "Our DFT code, r²SCAN DFPT Γ-point phonons, permittivity and Born charges with their ground state (18 atoms, 40 k-points, further k-points of its own for the field's response): 45 s on 16 vCPUs (AMD EPYC).", "pydefect, finite-size charge corrections, 14 runs: 2 to 3 s each on 4 vCPUs, summing to 29 s.", "Its runs, timed or not, include those on the perfect crystal, and any on an element, but not those behind its hull of competing phases."]}}